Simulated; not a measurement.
{"film": "amorphous AlN", "guest": "Ir", "charge": "0", "method": "Plane-wave PAW DFT in our DFT code, at Γ, in fixed periodic cells with one added atom of the guest. Many starts were proposed by a learned potential, and r²SCAN found every structure here, with a cutoff of 330 eV, coarse grids and a held total spin. Energies are single points at those structures, with a free spin and the program's search for lower electronic states, in r²SCAN, r²SCAN+rVV10 and PBEsol at 570 eV, and in HSE06 and DD-PBE0 at 510 eV. (The cutoffs are smooth, and the program's warnings quote their upper ends, 10% higher.) Another method may prefer another site, spin or path than r²SCAN's. DD-PBE0 is PBE0 with 1/ε∞ of exact exchange, here 0.23. A full shell with a wide gap was tested for a magnetic state only in r²SCAN. There is no spin–orbit coupling, and no thermal or zero-point term. A cell's highest filled and lowest empty Kohn–Sham levels are given where they lie at the guest, shifted for its images, which can put them outside the gap.", "cells": "The film is modelled by 6 periodic cells, with no surface, which were chosen from 12 for a low energy and a wide gap. First the learned potential PET-MAD-S 1.6 quenched them from the melt at a median rate of about 100 K/ps, with springs to keep hot anions from pairing. r²SCAN, in an earlier build of our DFT code, then aged each by keeping whichever of over 100 local disturbances lowered it, and r²SCAN+rVV10 relaxed it to zero stress. This record uses 3 of them.", "check_against_measurements": "This film and charge haven't been checked. In the method's main check, which it missed, singly charged ions' barriers in SiO₂ and As₂Se₃ were about a quarter too low. Six looser comparisons were from 56% too low to 31% too high, and four disputed or doubtful measurements were missed by factors of 2 to 9.", "known_errors": "Cells' barriers scatter by a median 21% of their mean. A missed chain leaves a barrier too high, and a missed site too low. Searched twice as hard from another seed, 11 barriers under 2.8 eV moved by a mean of 7% (37% at worst). Higher ones are usually too high: 11 moved by a mean of 12% (39% at worst), mostly downwards. The RPA, at r²SCAN's structures, differed from 113 full shells' barriers by a mean of 4%, and VASP's r²SCAN from 14 barriers by 1%. In cells four times as large, 9 barriers at charge +1 moved by a mean of 1.4%, and 3 other saddles weren't found again. Real films have rarer and deeper traps, and other defects, than a few small cells do.", "film_alone": {"atoms_in_a_cell": {"Al": 54, "N": 54}, "density_g_per_cm3": 3.11, "r²SCAN_permittivity_at_Γ_as_a_median_of_three_cells": {"static": 9.71, "optical": 4.26}, "gap_at_Γ_eV": {"r²SCAN": 2.81, "r²SCAN+rVV10": 2.77, "PBEsol": 2.27, "HSE06": 3.54, "DD-PBE0": 4.12}}, "definitions": "A cell's barrier is the highest top on the lowest chain of hops found that takes the guest from its lowest site to a site at least 10 Å away, and counts from the lowest site. The search, in r²SCAN, pulled the guest from the low sites in many directions, ran elastic bands between some of them, converged the saddles that mattered, and relaxed to both sides of each. The other methods were run only at the first site and r²SCAN's one or two highest tops, so they can miss their own highest. It's that atom's own barrier, with no field and no other defect. The charge is the whole cell's, and the barrier has no correction for its images. The film's strain energy is that of its atoms as they stand, with the guest taken away, over the untouched film. Its lasting change compares the last site with the first, each emptied and relaxed. Two of the film's atoms count as bonded up to 0.33 Å over their covalent radii's sum, unless both are Si, Ge, B or P and they share two or more N, O or C neighbours. A bond is listed as broken or made only if their distance also changes by over 0.5 Å, and a metal's contacts with metals, Si or Ge aren't listed.", "this_charge's_mean_energy_over_the_stablest_at_mid-gap_eV": {"r²SCAN": 0.13, "HSE06": 0.0}, "mean_barrier_eV": {"r²SCAN": 4.01, "r²SCAN+rVV10": 4.01, "PBEsol": 3.78, "HSE06": 3.97, "DD-PBE0": 3.97}, "methods_spread_percent_of_r²SCAN's": 6, "methods_agree_on_the_cells'_order": true, "rates": {"about": "log₁₀ of the rate a second of such a move, from each method's mean barrier, with an assumed prefactor of 10¹³ a second, no field, and the film and the charge unchanged. An error of 0.2 eV is 1.5 powers of ten at 400 °C.", "100 °C": {"r²SCAN": -41.2, "r²SCAN+rVV10": -41.2, "PBEsol": -38.1, "HSE06": -40.6, "DD-PBE0": -40.6, "r²SCAN's_slowest_and_fastest_cells": [-48.1, -32.4]}, "400 °C": {"r²SCAN": -17.0, "r²SCAN+rVV10": -17.0, "PBEsol": -15.3, "HSE06": -16.7, "DD-PBE0": -16.7, "r²SCAN's_slowest_and_fastest_cells": [-20.9, -12.2]}}, "by_cell": {"cell 1": {"search": "9 paths that a learned potential proposed, 454 pulls and 17 bands met 155 sites and 36 converged saddles, in 16,342 force calls, of which the last 4,799 gained little or nothing. It had gone on from a lower site that was found after it first ended.", "barrier_eV": {"r²SCAN": 4.53, "r²SCAN+rVV10": 4.49, "PBEsol": 4.05, "HSE06": 4.49, "DD-PBE0": 4.48}, "r²SCAN": {"lowest_site": {"film's_bonds_changed": {"broken": {"Al–N": 6}, "made": {"Al–N": 5}}, "neighbours_Å": "N 2.01, N 2.06, Al 2.26, N 2.46, Al 2.55", "guest's_Bader_charge_e": -0.77, "cell's_moment_μB": 1.0, "guest's_Hirshfeld_moment_μB": 0.65, "highest_filled_level": {"over_the_film's_valence_edge_eV": 0.22, "share_on_the_guest": 0.45}, "lowest_empty_level": {"over_the_film's_valence_edge_eV": 1.19, "share_on_the_guest": 0.58}, "film's_strain_energy_eV": 3.05, "atoms_within_3.6_Å_of_the_guest_xyz": "N 0.87 1.77 0.36; N -1.27 -1.58 0.38; Al -1.69 0.24 -1.48; N 1.25 -0.64 2.01; Al 1.76 0.05 -1.85; Al -0.08 -2.04 1.70; Al 2.23 0.73 1.26; N 2.95 0.35 -0.45; Al -2.84 -0.71 0.93; Al 0.76 2.73 -1.22; Al 0.16 2.76 1.71; Al 0.14 -0.03 3.41; N -0.55 1.62 2.98; Al -1.50 -2.97 -0.86; N -3.36 0.03 -0.75; N -1.54 0.71 -3.16"}, "highest_top": {"distance_from_the_lowest_site_Å": 5.2, "film's_bonds_changed_since_then": {"broken": {"Al–N": 6}, "made": {"Al–N": 7}}, "neighbours_Å": "N 1.95, N 2.10, Al 2.29, N 2.33, Al 2.44, Al 2.67", "guest's_Bader_charge_e": -0.7, "cell's_moment_μB": 1.0, "guest's_Hirshfeld_moment_μB": 0.63, "highest_filled_level": {"over_the_film's_valence_edge_eV": 1.44, "share_on_the_guest": 0.46}, "lowest_empty_level": {"over_the_film's_valence_edge_eV": 2.64, "share_on_the_guest": 0.52}, "film's_strain_energy_eV": 3.55, "atoms_within_3.6_Å_of_the_guest_xyz": "N -0.03 1.43 -1.33; N -1.94 0.29 0.75; Al 2.22 -0.11 0.54; N -0.73 -2.07 -0.78; Al -1.40 2.00 -0.07; Al 0.56 -2.53 0.62; Al -2.40 -1.14 -0.47; Al -1.35 -0.40 2.48; N 2.34 -1.97 0.20; Al 0.13 -1.76 -2.51; N -0.34 -2.01 2.31; Al -1.45 1.17 -2.52; Al 1.18 2.76 -1.42; Al 0.94 2.87 1.41; N 2.44 0.56 2.21; N 1.86 -1.18 -2.62; N -2.80 -0.09 -2.05; N 3.38 0.72 -0.70; N -0.81 3.30 1.05"}, "hops": [{"top_eV": 3.11, "neighbours_at_the_top_Å": "N 2.11, Al 2.39, N 2.41, Al 2.42, Al 2.55, N 2.65, Al 2.78", "next_site_eV": 2.09, "neighbours_there_Å": "N 2.20, N 2.21, N 2.35, Al 2.41, Al 2.43, Al 2.48, Al 2.50, Al 2.60", "guest_moves_Å": 2.0, "film's_largest_move_Å": 1.4, "lesser_sites_passed": 2}, {"top_eV": 3.21, "neighbours_at_the_top_Å": "N 1.87, Al 2.22, Al 2.41, N 2.54, Al 2.63, Al 2.72", "next_site_eV": 1.19, "neighbours_there_Å": "N 1.87, N 2.26, Al 2.28, N 2.29, Al 2.63, Al 2.66, Al 2.80", "guest_moves_Å": 1.8, "film's_largest_move_Å": 1.9, "lesser_sites_passed": 1}, {"top_eV": 3.09, "top_is": "the highest point of a pull or a band, as no saddle converged", "neighbours_at_the_top_Å": "N 1.88, N 1.97, Al 2.40, Al 2.47, Al 3.11", "next_site_eV": 0.66, "neighbours_there_Å": "N 1.97, N 2.06, Al 2.44, Al 2.63", "guest_moves_Å": 1.0, "film's_largest_move_Å": 2.2, "lesser_sites_passed": 1}, {"top_eV": 4.53, "neighbours_at_the_top_Å": "N 1.95, N 2.10, Al 2.29, N 2.33, Al 2.44, Al 2.67", "next_site_eV": 2.15, "neighbours_there_Å": "N 2.05, N 2.10, N 2.35, Al 2.43, Al 2.43, Al 2.47, Al 2.51, Al 2.58", "guest_moves_Å": 3.5, "film's_largest_move_Å": 1.3, "lesser_sites_passed": 1}, {"top_eV": 3.17, "neighbours_at_the_top_Å": "N 2.04, N 2.17, Al 2.35, Al 2.46, Al 2.47, N 2.52, N 2.58, Al 2.62", "next_site_eV": 2.77, "neighbours_there_Å": "N 2.15, N 2.17, N 2.28, Al 2.37, Al 2.49, Al 2.49, Al 2.50, Al 2.60, N 2.66", "guest_moves_Å": 2.4, "film's_largest_move_Å": 0.7, "lesser_sites_passed": 2}, {"top_eV": 3.53, "neighbours_at_the_top_Å": "N 2.06, N 2.10, Al 2.37, Al 2.42, Al 2.53, Al 2.53, Al 2.54, Al 3.12, Al 3.20", "next_site_eV": 1.05, "neighbours_there_Å": "N 2.00, N 2.06, Al 2.25, N 2.48, Al 2.57", "guest_moves_Å": 3.6, "film's_largest_move_Å": 1.0, "lesser_sites_passed": 1}], "film's_bonds_changed_at_the_end": {"broken": {"Al–N": 4}, "made": {"Al–N": 4}}, "lasting_change_in_the_film_eV": -0.5}}, "cell 2": {"search": "9 paths that a learned potential proposed, 225 pulls and 16 bands met 136 sites and 42 converged saddles, in 9,464 force calls, of which the last 4,783 gained little or nothing.", "barrier_eV": {"r²SCAN": 3.36, "r²SCAN+rVV10": 3.4, "PBEsol": 3.3, "HSE06": 3.31, "DD-PBE0": 3.32}, "r²SCAN": {"lowest_site": {"film's_bonds_changed": {"broken": {"Al–N": 4}, "made": {"Al–N": 2}}, "neighbours_Å": "N 2.03, N 2.05, Al 2.39, Al 2.42, Al 2.44, N 2.46", "guest's_Bader_charge_e": -0.88, "cell's_moment_μB": 1.0, "guest's_Hirshfeld_moment_μB": 0.62, "highest_filled_level": {"over_the_film's_valence_edge_eV": 0.6, "share_on_the_guest": 0.45}, "lowest_empty_level": {"over_the_film's_valence_edge_eV": 1.35, "share_on_the_guest": 0.55}, "film's_strain_energy_eV": 3.15, "atoms_within_3.6_Å_of_the_guest_xyz": "N 0.03 0.87 -1.83; N -0.64 -0.85 1.75; Al 2.31 0.62 -0.03; Al -1.82 0.93 -1.29; Al 1.39 -1.90 -0.64; N -0.47 2.17 1.07; Al -0.68 0.98 2.47; Al -2.39 -1.33 1.01; N 2.69 -1.11 0.45; Al 0.29 -0.70 -2.87; N -2.96 0.25 0.18; Al 1.06 3.04 0.64; Al 1.34 2.15 -2.29; N 2.01 -1.51 -2.41; Al 0.01 -2.32 2.64; N 2.66 1.99 1.19"}, "highest_top": {"distance_from_the_lowest_site_Å": 2.4, "film's_bonds_changed_since_then": {"broken": {"Al–N": 4}, "made": {"Al–N": 5}}, "neighbours_Å": "N 1.97, N 2.07, Al 2.29, Al 2.37, Al 2.45, Al 2.78", "guest's_Bader_charge_e": -0.88, "cell's_moment_μB": 1.0, "guest's_Hirshfeld_moment_μB": 0.61, "highest_filled_level": {"over_the_film's_valence_edge_eV": 0.9, "share_on_the_guest": 0.45}, "lowest_empty_level": {"over_the_film's_valence_edge_eV": 2.18, "share_on_the_guest": 0.54}, "film's_strain_energy_eV": 3.69, "atoms_within_3.6_Å_of_the_guest_xyz": "N 0.83 1.77 -0.30; N 0.44 -1.79 -0.95; Al -0.15 -0.51 -2.23; Al 0.38 0.70 2.23; Al 0.85 -1.95 1.21; Al -0.87 2.51 -0.69; Al -2.52 0.41 1.11; N -2.50 -1.36 0.50; N -2.50 1.68 -0.35; N -1.41 0.79 2.62; N 0.75 -0.96 2.91; Al 2.68 1.83 -0.67; N -1.76 0.09 -2.85; N 0.95 0.64 -3.25; Al 1.15 3.13 0.97; Al 2.25 -2.45 -1.03; N 1.50 2.11 2.49"}, "hops": [{"top_eV": 3.36, "neighbours_at_the_top_Å": "N 1.97, N 2.07, Al 2.29, Al 2.37, Al 2.45, Al 2.78", "next_site_eV": 0.98, "neighbours_there_Å": "N 1.97, N 2.27, Al 2.40, Al 2.42, N 2.55", "guest_moves_Å": 6.1, "film's_largest_move_Å": 1.7, "lesser_sites_passed": 9}, {"top_eV": 3.13, "neighbours_at_the_top_Å": "N 2.11, N 2.25, Al 2.33, Al 2.45, Al 2.45, N 2.52, Al 2.63, Al 2.74", "next_site_eV": 1.56, "neighbours_there_Å": "N 1.96, N 2.08, Al 2.36, Al 2.45, Al 2.56, Al 3.16", "guest_moves_Å": 3.8, "film's_largest_move_Å": 1.4, "lesser_sites_passed": 5}, {"top_eV": 3.24, "neighbours_at_the_top_Å": "N 1.94, N 2.31, Al 2.35, Al 2.42, N 2.61, Al 3.22", "next_site_eV": 1.41, "neighbours_there_Å": "N 2.09, N 2.27, Al 2.33, N 2.34, Al 2.47", "guest_moves_Å": 3.3, "film's_largest_move_Å": 1.5, "lesser_sites_passed": 7}, {"top_eV": 3.0, "neighbours_at_the_top_Å": "N 1.87, N 2.23, Al 2.36, Al 2.38, Al 2.62, N 2.69, Al 2.77", "next_site_eV": 1.33, "neighbours_there_Å": "N 2.04, N 2.22, N 2.26, Al 2.30, Al 2.55, Al 2.56", "guest_moves_Å": 2.5, "film's_largest_move_Å": 1.9, "lesser_sites_passed": 5}, {"top_eV": 3.32, "neighbours_at_the_top_Å": "N 2.25, N 2.29, N 2.34, Al 2.35, Al 2.44, Al 2.52, Al 2.55, N 2.61, Al 2.68", "next_site_eV": 0.97, "neighbours_there_Å": "N 1.90, N 2.09, Al 2.31, N 2.57, Al 2.58, Al 3.13", "guest_moves_Å": 2.2, "film's_largest_move_Å": 2.7, "lesser_sites_passed": 8}, {"top_eV": 2.56, "neighbours_at_the_top_Å": "N 1.89, N 2.15, Al 2.22, Al 2.37, N 2.59", "next_site_eV": 1.52, "neighbours_there_Å": "N 2.10, N 2.18, N 2.27, Al 2.30, Al 2.48, Al 2.49, N 2.52", "guest_moves_Å": 2.1, "film's_largest_move_Å": 1.1}], "film's_bonds_changed_at_the_end": {"broken": {"Al–N": 8}, "made": {"Al–N": 9}}, "lasting_change_in_the_film_eV": -0.06}}, "cell 3": {"search": "8 paths that a learned potential proposed, 253 pulls and 17 bands met 116 sites and 38 converged saddles, in 9,667 force calls, of which the last 4,675 gained little or nothing.", "barrier_eV": {"r²SCAN": 4.16, "r²SCAN+rVV10": 4.14, "PBEsol": 3.99, "HSE06": 4.1, "DD-PBE0": 4.11}, "r²SCAN": {"lowest_site": {"film's_bonds_changed": {"broken": {"Al–N": 3}, "made": {"Al–N": 2}}, "neighbours_Å": "N 2.05, N 2.15, Al 2.32, N 2.35, Al 2.46, Al 2.88", "guest's_Bader_charge_e": -0.83, "cell's_moment_μB": 1.0, "guest's_Hirshfeld_moment_μB": 0.54, "highest_filled_level": {"over_the_film's_valence_edge_eV": 0.57, "share_on_the_guest": 0.39}, "lowest_empty_level": {"over_the_film's_valence_edge_eV": 1.93, "share_on_the_guest": 0.45}, "film's_strain_energy_eV": 2.79, "atoms_within_3.6_Å_of_the_guest_xyz": "N -0.75 1.84 0.48; N 1.49 -1.46 -0.48; Al -1.45 -1.44 -1.10; N 0.21 1.21 -2.01; Al 1.29 -0.34 -2.07; Al 0.39 -2.80 0.14; Al 0.28 2.69 -0.92; Al -1.87 -1.40 1.69; Al 0.21 2.45 1.90; Al -2.47 1.56 1.19; Al -1.50 1.10 -2.62; N -0.38 -2.66 1.82; Al 2.96 -1.21 0.67; N -2.89 -1.65 0.13; N -2.36 -0.49 -2.34; N -2.44 0.19 2.56; N 1.94 1.92 2.27"}, "highest_top": {"distance_from_the_lowest_site_Å": 2.8, "film's_bonds_changed_since_then": {"broken": {"Al–N": 3}, "made": {"Al–N": 2}}, "neighbours_Å": "N 2.12, N 2.15, N 2.26, Al 2.38, Al 2.52, Al 2.58, Al 2.61, Al 2.61", "guest's_Bader_charge_e": -0.85, "cell's_moment_μB": 1.0, "guest's_Hirshfeld_moment_μB": 0.53, "highest_filled_level": {"over_the_film's_valence_edge_eV": 1.22, "share_on_the_guest": 0.41}, "lowest_empty_level": {"over_the_film's_valence_edge_eV": 2.42, "share_on_the_guest": 0.38}, "film's_strain_energy_eV": 4.15, "atoms_within_3.6_Å_of_the_guest_xyz": "N -1.05 0.83 -1.64; N 1.24 0.14 1.75; N -0.18 -2.07 -0.90; Al 1.47 0.25 -1.85; Al -1.59 -1.91 0.40; Al -0.50 2.43 -0.70; Al -0.54 0.01 2.55; Al 2.34 1.08 0.43; Al 0.95 -2.42 0.47; N -2.12 -0.53 1.63; N 1.20 2.68 0.19; N 2.94 -0.02 -0.94; Al -2.87 1.15 1.07; Al -0.25 0.90 -3.31; N -2.04 2.73 0.48; N -0.55 -3.04 1.56; Al -0.05 -2.30 -2.65; N -0.83 1.87 2.87; Al 0.63 2.86 1.97; Al -2.89 1.00 -1.79; N 0.86 -0.79 -3.36"}, "hops": [{"top_eV": 4.16, "neighbours_at_the_top_Å": "N 2.12, N 2.15, N 2.26, Al 2.38, Al 2.52, Al 2.58, Al 2.61, Al 2.61", "next_site_eV": 1.61, "neighbours_there_Å": "N 2.11, N 2.33, N 2.33, Al 2.38, Al 2.48, Al 2.56, Al 2.65, Al 2.74, Al 2.82", "guest_moves_Å": 5.8, "film's_largest_move_Å": 1.6, "lesser_sites_passed": 10}, {"top_eV": 2.75, "neighbours_at_the_top_Å": "N 2.18, N 2.20, N 2.23, Al 2.36, Al 2.45, Al 2.52, Al 2.61, Al 2.61, Al 3.01", "next_site_eV": 1.48, "neighbours_there_Å": "N 2.01, N 2.11, Al 2.38, Al 2.45, N 2.49, Al 2.56", "guest_moves_Å": 1.9, "film's_largest_move_Å": 1.9, "lesser_sites_passed": 1}, {"top_eV": 3.89, "neighbours_at_the_top_Å": "N 2.13, N 2.18, N 2.35, Al 2.35, N 2.36, Al 2.51, Al 2.54, Al 2.58, Al 2.71, Al 2.74", "next_site_eV": 2.17, "neighbours_there_Å": "N 1.94, N 2.10, Al 2.45, Al 2.49, Al 2.53, Al 2.56", "guest_moves_Å": 4.2, "film's_largest_move_Å": 1.9, "lesser_sites_passed": 4}, {"top_eV": 3.4, "neighbours_at_the_top_Å": "N 1.95, N 2.16, Al 2.43, Al 2.50, Al 2.50, Al 2.54", "next_site_eV": 2.49, "neighbours_there_Å": "N 2.02, N 2.20, Al 2.32, Al 2.36, Al 2.69, Al 3.10", "guest_moves_Å": 2.4, "film's_largest_move_Å": 1.3, "lesser_sites_passed": 2}, {"top_eV": 4.12, "neighbours_at_the_top_Å": "N 1.87, N 2.16, Al 2.30, Al 2.38, N 2.40, Al 2.51, Al 2.54, Al 2.57", "next_site_eV": 0.58, "neighbours_there_Å": "N 2.06, N 2.21, Al 2.34, Al 2.36, Al 2.41, N 2.67, Al 2.77", "guest_moves_Å": 2.3, "film's_largest_move_Å": 1.8, "lesser_sites_passed": 6}, {"top_eV": 2.92, "neighbours_at_the_top_Å": "N 2.04, N 2.21, Al 2.23, Al 2.40, Al 2.42, N 2.64, N 2.71", "next_site_eV": 2.82, "neighbours_there_Å": "N 2.06, N 2.20, Al 2.23, Al 2.37, Al 2.42, N 2.48, N 2.66", "guest_moves_Å": 2.5, "film's_largest_move_Å": 0.5, "lesser_sites_passed": 2}], "film's_bonds_changed_at_the_end": {"broken": {"Al–N": 6}, "made": {"Al–N": 8}}, "lasting_change_in_the_film_eV": 0.38}}}, "doubts": ["Some of these results are doubtful; see the notes after them."], "notes_on_the_results": {"doubts": ["In the single step over the highest top in cell 3, one of the film's atoms moves 1.1 Å, and the guest only 0.2 Å. That may be what frees the guest, or a lower chain may avoid it."]}, "run_times": ["further relaxations at one charge, in r²SCAN at the searches' cutoff, in our DFT code, 3 runs (109 atoms): 74 to 78 s each on one H100.", "a stretch of the search for hops, in r²SCAN at the searches' cutoff, in our DFT code, 8 runs (109 atoms): 475 to 821 s each on one H100.", "searches for saddles and their ends with a learned potential, and not DFT, 8 runs (109 atoms): 163 to 643 s each on one shared H100.", "saddles from proposed paths, in r²SCAN at the searches' cutoff, in our DFT code, 4 runs (109 atoms): 78 to 285 s each on one H100.", "bands that could complete a lower chain, in r²SCAN at the searches' cutoff, in our DFT code, 2 runs (109 atoms): 29 to 45 s each on one H100.", "relaxations of the film with the guest taken out, in r²SCAN at the searches' cutoff, in our DFT code, 4 runs (108 atoms): 114 to 212 s each on 4 vCPUs (AMD EPYC 9755).", "single points in r²SCAN, with the search for lower states, in our DFT code, 13 runs (108 to 109 atoms): 67 to 476 s each on 8 vCPUs (AMD EPYC 9755).", "single points in r²SCAN, then r²SCAN+rVV10, then PBEsol, with the search for lower states, in our DFT code, 8 runs (109 atoms): 109 to 187 s each on 8 vCPUs (AMD EPYC 9755).", "single points in HSE06, then DD-PBE0, with the search for lower states, in our DFT code, 7 runs (109 atoms): 21 to 26 s each on one H100.", "single points in HSE06, then DD-PBE0, with the search for lower states, in our DFT code (109 atoms): 424 s on 16 vCPUs (AMD EPYC 9755)."]}